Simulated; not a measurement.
{"formula": "Ra2SnTe2S2", "space_group": "P2_1/m", "property": "relaxed structure and formation energy", "method": {"name": "r²SCAN+rVV10", "program": "dft", "known_error": "On compounds with a large volume per atom in our tests, it missed measured formation enthalpies by 0.06 eV per atom and volumes by 1.7% on average."}, "notes": ["The values with spin–orbit coupling rest on a further run, with no atom moved. All the others leave it out.", "The hull is built from a list of measured and predicted phases of these elements, in the same method. Most of those were relaxed by a learned potential and then loosely by DFT, which in a few left the potential's cell as it was.", "A label such as Ra1 counts that element's sites, in the structure's order.", "The formation energy is relative to bcc Ra, grey Sn, trigonal Te and orthorhombic S₈.", "Our list of phases has no other structure of this formula, so none was compared.", "Nearly all the compounds of Ra from which the hull is built are copies of like elements' compounds, so a missing competing phase is likelier than usual.", "Radium has no stable isotope, so this crystal is radioactive.", "The gap in r²SCAN+rVV10 is typically 20 to 30% too narrow, by our tests.", "With spin–orbit coupling a gap in r²SCAN+rVV10 is usually too narrow, so it needn't be nearer the real one than the gap without."], "structure": {"cell": {"a": 7.672, "b": 7.25, "c": 9.325, "beta": 107.74}, "sites": [["Ra", "2e", 0.2136, 0.25, 0.0564], ["Ra", "2e", 0.2041, 0.25, 0.549], ["Sn", "2e", 0.771, 0.25, 0.1911], ["Te", "2e", 0.6097, 0.25, 0.4133], ["Te", "2e", 0.6, 0.25, 0.8897], ["S", "4f", 0.0129, 0.4982, 0.7548]], "relaxed_in": "r²SCAN+rVV10", "before_relaxation": {"source": "a guess, made by putting other elements into a known structure and scaling its cell", "space_group": "P2_1/m", "cell": {"a": 7.707, "b": 7.351, "c": 9.569, "beta": 108.07}, "sites": [["Ra", "2e", 0.2091, 0.25, 0.0506], ["Ra", "2e", 0.2103, 0.25, 0.5524], ["Sn", "2e", 0.7843, 0.25, 0.1982], ["Te", "2e", 0.6066, 0.25, 0.3992], ["Te", "2e", 0.618, 0.25, 0.9073], ["S", "4f", 0.0152, 0.5047, 0.7495]]}}, "values": {"formation_energy_eV_per_atom": -1.486, "energy_above_hull_meV_per_atom": 0, "cohesive_energy_eV_per_atom": 4.05, "band_gap_eV": 1.23, "gap_is_direct": false, "least_direct_gap_eV": 1.43, "density_g_per_cm3": 5.98, "volume_Å3_per_atom": 35.28, "magnetic_order": "none", "formation_energy_with_spin_orbit_eV_per_atom": -1.482, "band_gap_with_spin_orbit_eV": 1.11, "least_direct_gap_with_spin_orbit_eV": 1.31, "dimensions_of_bonding": 3, "is_polar": false, "nearest_neighbours_Å": {"Sn–S": 2.41, "Sn–Te": 2.72, "Ra–S": 3.28}, "neighbours": {"Ra1": "4 S (2 at 3.30 and 2 at 3.36 Å) and 4 Te (1 at 3.74, 1 at 3.76 and 2 at 3.87 Å) [1 more Te at 4.49 Å]", "Ra2": "4 S (2 at 3.28 and 2 at 3.35 Å) and 4 Te (1 at 3.67, 1 at 3.70 and 2 at 3.87 Å) [1 more Te at 4.34 Å]", "Sn": "2 S at 2.41 Å (98° apart) and 2 Te at 2.72 Å [SnS₂Te₂ tetrahedron, angles 98 to 127°]", "Te1": "1 Sn at 2.72 Å and 4 Ra (1 at 3.70, 1 at 3.76 and 2 at 3.87 Å)", "Te2": "1 Sn at 2.72 Å and 4 Ra (1 at 3.67, 1 at 3.74 and 2 at 3.87 Å)", "S": "1 Sn at 2.41 Å and 4 Ra at 3.28 to 3.36 Å"}, "shortest_distances_of_other_pairs_Å": {"Ra–Sn": 3.93}, "lowest_mixture_of_other_formulas": [{"formula": "Ra7Sn3S13", "space_group": "Pnma", "share_of_atoms": 0.505, "formation_energy_eV_per_atom": -1.716, "structure_is_by_analogy": true}, {"formula": "Ra2SnTe4", "space_group": "P2_1/c", "share_of_atoms": 0.385, "formation_energy_eV_per_atom": -1.258, "structure_is_by_analogy": true}, {"formula": "Ra2SnTe5", "space_group": "Pnma", "share_of_atoms": 0.088, "formation_energy_eV_per_atom": -1.131, "structure_is_by_analogy": true}, {"formula": "SnTe", "space_group": "Fm-3m", "share_of_atoms": 0.022, "formation_energy_eV_per_atom": -0.283, "structure_is_from": "the Materials Project"}], "energy_above_that_mixture_meV_per_atom": -30}, "notes_on_the_results": {"notes": ["DFT reaches this structure both by itself and after a learned potential has taken the relaxation's first steps. No distortion of lower symmetry was looked for, except any that an order of spins or orbitals brings, so the crystal may be unstable against one.", "Through its 4 Te and 4 S, Ra1 shares faces with 2 Ra, edges with 6 Ra and 4 Sn, and corners with 6 Ra. Through its 4 Te and 4 S, Ra2 shares faces with 2 Ra, edges with 6 Ra and 3 Sn, and corners with 6 Ra and 2 Sn. Through its 2 Te and 2 S, Sn shares edges with 7 Ra, and corners with 2 Ra.", "No moments survive from a start with parallel spins.", "The band gap is indirect, from Γ to the zone-boundary point k = (0.5, 0, 0). The least direct gap lies at Γ. Here k is in the reciprocal axes of the conventional cell."]}, "run_times": {"relaxation_and_ground_state": ["The learned potential PET-MAD, first guess at the structure, which DFT may not use (14 atoms): 11 s on 4 vCPUs (AMD EPYC).", "r²SCAN+rVV10 single point, 2 runs (14 atoms, 3×3×3 k-mesh, spin-polarised): 45 to 60 s each on 16 vCPUs (Intel Xeon).", "r²SCAN+rVV10 single point (14 atoms, 18 k-points): 58 s on 4 vCPUs (Intel Xeon).", "r²SCAN+rVV10 relaxation, 3 runs (14 atoms): from 38 s (90 k-points, 2 steps) to 2.4 min (3×3×3 k-mesh, 10 steps) on 16 vCPUs (Intel Xeon), summing to 4.2 min.", "r²SCAN+rVV10 single point with band energies (14 atoms, 24 k-points, bands at 56 k-points): 38 s on 16 vCPUs (Intel Xeon).", "r²SCAN+rVV10 single point with band energies (14 atoms, 24 k-points, bands at 10 k-points): 76 s on 4 vCPUs (Intel Xeon).", "r²SCAN+rVV10+SOC single point with band energies, 2 runs (14 atoms, 18 k-points): 3.1 min (bands at 12 k-points) and 26 min (with a search for the band edges over many further k-points) on 16 vCPUs (Intel Xeon).", "Together these used 9.7 vCPU-hours."]}}